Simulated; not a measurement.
{"formula": "MgTiNi2", "space_group": "P4/mmm", "property": "plasma frequency and Fermi velocity", "method": {"name": "r²SCAN", "program": "The DFT code and BoltzTraP2 26.3.1", "known_error": "In our tests on 28 metals, its plasma frequencies missed the measured ones by 13% in the median and were mostly too high, most of all in the magnets Fe and FeSn, at 1.7 and 2.6 times the measured."}, "notes": ["BoltzTraP2 interpolated the bands from 798 irreducible k-points. The sums over the Fermi surface are at 300 K, without spin–orbit coupling. The plasma frequency is Drude's, unscreened. All electrons are taken to have one mean free path λ, which isn't calculated. Correlations that make electrons heavier are left out."], "caution": "The crystal's structure or ground state is in some doubt; see the notes after the results.", "values": {"plasma_frequency_eV": 5.32, "rms_fermi_velocity_1e5_m_per_s": 4.54, "resistivity_times_mean_free_path_1e-16_ohm_m2": 8.19, "lowest_plasma_frequency_eV": 5.3, "highest_plasma_frequency_eV": 5.34, "resistivity_times_mean_free_path_along_best_axis_1e-16_ohm_m2": 7.53, "resistivity_times_mean_free_path_along_worst_axis_1e-16_ohm_m2": 8.57}, "structure": {"cell": {"a": 2.988, "c": 6.196}, "sites": [["Mg", "1a", 0, 0, 0], ["Ti", "1b", 0, 0, 0.5], ["Ni", "2h", 0.5, 0.5, 0.282]], "relaxed_in": "r²SCAN", "starting_structure": "a calculated one from the Alexandria database"}, "ground_state": {"method": "r²SCAN", "program": "dft", "energy_above_hull_meV_per_atom": 38, "magnetic_order": "none"}, "notes_on_the_results": {"notes": ["The plasma frequency is 5.34 eV in the ab plane and 5.30 along c, with a root mean square of 5.32. On their own k-mesh, these sums have 0.73 states per eV and atom at the Fermi level.", "The resistivity times λ is 8.57 × 10⁻¹⁶ Ω m² in the ab plane and 7.53 along c, with a harmonic mean of 8.19.", "The remaining notes are on the crystal's structure and ground state.", "Learned potentials relaxed some other structures of this formula and put them higher, and DFT didn't calculate them, so one may still be lower."]}, "run_times": {"this_property": ["r²SCAN single point with band energies, 5 runs (4 atoms, 810 k-points): from 9 s (bands at 126 k-points) to 14 s (bands at 798 k-points) on 4 vCPUs (AMD EPYC), summing to 58 s.", "BoltzTraP2, band interpolation and Boltzmann transport, 3 runs (4 atoms, 3 bands): from 6 s (126 irreducible k-points) to 9 s (798 irreducible k-points) on 4 vCPUs (Intel Xeon), summing to 21 s.", "Together these used 5.3 vCPU-minutes."]}}